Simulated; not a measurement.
{"formula": "Y2Rh3AuGe4", "space_group": "P-4m2", "property": "band gap", "method": {"name": "HSE06, without phonons or spin–orbit coupling", "program": "dft", "known_error": "In our tests HSE06 closed several narrow gaps, of up to 0.3 eV, and an optical one of 0.75 eV. A zero can also be false where the real crystal has a lower symmetry."}, "caution": "The crystal's structure or ground state is in some doubt; see the notes after the results.", "values": {"band_gap_eV": 0.0}, "structure": {"cell": {"a": 4.214, "c": 10.161}, "sites": [["Y", "2g", 0, 0.5, 0.26], ["Rh", "1a", 0, 0, 0], ["Rh", "2g", 0, 0.5, 0.6233], ["Au", "1b", 0.5, 0.5, 0], ["Ge", "1c", 0.5, 0.5, 0.5], ["Ge", "1d", 0, 0, 0.5], ["Ge", "2g", 0, 0.5, 0.8573]], "relaxed_in": "r²SCAN", "starting_structure": "a calculated one from the Alexandria database"}, "ground_state": {"method": "r²SCAN", "program": "dft", "energy_above_hull_meV_per_atom": 82, "band_gap_eV": 0.0, "band_gap_with_spin_orbit_eV": 0.0, "magnetic_order": "ferromagnetic", "kind_of_order_is_decided_in_this_method": false}, "notes_on_the_results": {"notes": ["Neither spin has a gap at the Fermi level in HSE06.", "The remaining notes are on the crystal's structure and ground state.", "DFT often gives a metal weak moments that the real one lacks, so this one's may not be real."]}, "run_times": {"this_property": ["HSE06 single point with band energies (10 atoms, 147 k-points, bands at 7 k-points, spin-polarised): 93 s on 16 vCPUs (AMD EPYC)."]}}